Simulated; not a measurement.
{"formula": "Cs4RbNaBi2", "space_group": "P-6m2", "property": "effective masses", "method": {"name": "r²SCAN+rVV10 without spin–orbit coupling or phonons, as the bare bands' conductivity masses, averaged over each edge's carriers at 300 K", "program": "The DFT code and BoltzTraP2 26.3.1", "known_error": "In our tests on two lead chalcogenides, of whose gaps spin–orbit coupling takes much, masses without it were about four times the measured ones or more."}, "notes": ["A carrier's mass is the harmonic mean over directions.", "The distance to the next band is the least at one k-point, among the states within 0.1 eV of the edge.", "The remaining notes are on the crystal's structure and ground state.", "Without spin–orbit coupling, the gap in r²SCAN+rVV10 of a compound of Pb, Bi or Po can be far wider than the real one, as it is in PbTe and Bi₂Te₃.", "With spin–orbit coupling a gap in r²SCAN+rVV10 is usually too narrow, so it needn't be nearer the real one than the gap without."], "caution": "Some of these results are doubtful; see the notes after them.", "values": {"electron_mass_mₑ": 0.16, "electron_masses_by_direction_mₑ": {"in the ab plane": 0.15, "along c": 0.17}, "electron_density_of_states_mass_mₑ": 0.15, "effective_density_of_conduction_states_at_300_K_per_cm3": 1.4e+18, "conduction_bottom_at": "Γ", "distance_to_the_next_conduction_band_eV": 1.66, "hole_mass_mₑ": 2.9, "hole_masses_by_direction_mₑ": {"in the ab plane": 2.2, "along c": 7.5}, "hole_density_of_states_mass_mₑ": 4.9, "effective_density_of_valence_states_at_300_K_per_cm3": 2.7e+20, "valence_top_at": "M", "distance_to_the_next_valence_band_eV": 0.16}, "structure": {"cell": {"a": 6.209, "c": 12.09}, "sites": [["Cs", "2g", 0, 0, 0.3355], ["Cs", "2h", "1/3", "2/3", 0.1655], ["Rb", "1e", "2/3", "1/3", 0], ["Na", "1f", "2/3", "1/3", 0.5], ["Bi", "1a", 0, 0, 0], ["Bi", "1d", "1/3", "2/3", 0.5]], "relaxed_in": "r²SCAN+rVV10", "starting_structure": "a calculated one from the Open Quantum Materials Database"}, "ground_state": {"method": "r²SCAN+rVV10", "program": "dft", "energy_above_hull_meV_per_atom": 27, "magnetic_order": "none"}, "notes_on_the_results": {"notes": ["Spin–orbit coupling, which is left out, takes much of HSE06's gap, so the real masses may be far from these, and even several times lighter.", "With spin–orbit coupling HSE06 leaves little or no gap, so the real crystal may be a semimetal without these band edges.", "The remaining notes are on the crystal's structure and ground state.", "Spin–orbit coupling takes the ground state's density of states at the Fermi level from 0.00 to 0.49 per eV per atom."]}, "run_times": {"this_property": ["r²SCAN+rVV10 single point with band energies, 3 runs (8 atoms, 75 k-points): from 30 s (bands at 20 k-points) to 34 s (bands at 24 k-points) on 4 vCPUs (Intel Xeon), summing to 96 s.", "r²SCAN+rVV10 single point with band energies, 3 runs (8 atoms, 75 k-points): from 14 s to 18 s (both of those: bands at 320 k-points) on 16 vCPUs, summing to 47 s.", "BoltzTraP2, band interpolation and Boltzmann transport (8 atoms, 5 bands, 136 irreducible k-points): 10 s on 4 vCPUs (AMD EPYC).", "Together these used 20 vCPU-minutes."]}}